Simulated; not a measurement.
{"formula": "Sr3Ru2O9", "space_group": "P-1", "property": "surface energy and band edges", "of": {"face": "(1 1 0)", "termination": "half a plane of O, with half a plane of O at 0.11 Å and 2 O at 0.55 Å beneath it as cut"}, "method": {"name": "r²SCAN on a slab", "program": "dft"}, "notes": ["The cut isn't flat, but goes round some atoms.", "The cut breaks 18.7 Sr–O (2.43 to 3.12 Å) bonds per nm², for the two new faces together.", "The slab is bare and stoichiometric. A learned potential (PET-OMat) chose its cut and starting positions, from which r²SCAN relaxed it.", "The remaining notes are on the crystal's structure and ground state.", "r²SCAN can choose the wrong magnetic order, or give one to a crystal that really has none."], "caution": "Some of these results are doubtful; see the notes after them.", "structure": {"cell": {"a": 6.968, "b": 8.129, "c": 14.151, "alpha": 80.18, "beta": 85.46, "gamma": 81.07}, "sites": [["Sr", "2i", 0.0987, 0.2679, 0.1967], ["Sr", "2i", 0.1106, 0.2461, 0.6912], ["Sr", "2i", 0.2526, 0.0171, 0.4409], ["Sr", "2i", 0.2593, 0.0337, 0.9435], ["Sr", "2i", 0.3869, 0.5115, 0.3785], ["Sr", "2i", 0.394, 0.5069, 0.8783], ["Ru", "2i", 0.1404, 0.6523, 0.5819], ["Ru", "2i", 0.1435, 0.658, 0.077], ["Ru", "2i", 0.3447, 0.8404, 0.1852], ["Ru", "2i", 0.3467, 0.8442, 0.6829], ["O", "2i", 0.0293, 0.7489, 0.4734], ["O", "2i", 0.039, 0.7675, 0.968], ["O", "2i", 0.0398, 0.4493, 0.3418], ["O", "2i", 0.0623, 0.8574, 0.1417], ["O", "2i", 0.0635, 0.8711, 0.6399], ["O", "2i", 0.0693, 0.4395, 0.8701], ["O", "2i", 0.2629, 0.8475, 0.3087], ["O", "2i", 0.2678, 0.883, 0.8003], ["O", "2i", 0.2752, 0.4487, 0.5518], ["O", "2i", 0.2829, 0.4582, 0.0574], ["O", "2i", 0.2902, 0.6059, 0.2041], ["O", "2i", 0.2978, 0.6114, 0.7087], ["O", "2i", 0.3571, 0.0477, 0.1194], ["O", "2i", 0.3768, 0.0406, 0.6058], ["O", "2i", 0.3807, 0.751, 0.5502], ["O", "2i", 0.3879, 0.223, 0.3004], ["O", "2i", 0.3933, 0.7693, 0.0487], ["O", "2i", 0.3954, 0.2254, 0.7927]], "relaxed_in": "r²SCAN", "starting_structure": "a calculated one from the Alexandria database", "slab": {"atoms": 112, "thickness_A": 11.2, "surface_cell": {"a": 9.85, "b": 14.15, "gamma": 85.1}}}, "values": {"surface_energy_J_per_m2": null, "ionisation_energy_eV": null, "electron_affinity_eV": null}, "ground_state": {"method": "r²SCAN", "program": "dft", "energy_above_hull_meV_per_atom": 19, "magnetic_order": "ferrimagnetic"}, "notes_on_the_results": {"notes": ["More than 3.5 Å below the face, neighbouring atoms move 0.8 Å against each other as the slab relaxes, so it may no longer be a piece of this crystal. So its figures are unreliable, and none is given as a value.", "The remaining notes are on the crystal's structure and ground state.", "The crystal's relaxation began in space group R-3c with 28 atoms in the primitive cell, and didn't keep that symmetry.", "Its opposed Ru moments are equal, as in an antiferromagnet, and it counts as ferrimagnetic only because no symmetry relates their sites.", "Against the structure on which the magnetic orders were first compared, the lowest one's relaxation strains the crystal by up to 9.2% and shifts atoms by up to 0.59 Å.", "Without a U, the gap in r²SCAN of a compound with moments on an open d shell can be several times too narrow.", "The ground state leaves out spin–orbit coupling, which is strong on Ru, and can change or remove the moments, and with them the order and any gap."], "on_the_method": {"known_error": "None applies, since it gives no value."}}, "run_times": {"this_property": ["The learned potential PET-OMat, first guess at the structure, which DFT may not use (56 atoms): 29 s on 4 vCPUs (AMD EPYC).", "The learned potential PET-OMat, screening and relaxations of candidate slabs, 5 runs: from 9 s (at most 96 atoms) to 21 min (at most 200 atoms, 14 faces) on 16 vCPUs (AMD EPYC), summing to 30 min.", "r²SCAN relaxation in a fixed cell, 10 runs (spin-polarised, cell with vacuum): from 3.2 min (56 atoms, 12 k-points, 8 steps) to 26 min (168 atoms, 8 k-points, 10 steps) on 16 vCPUs (Intel Xeon), summing to 2.4 h.", "r²SCAN relaxation in a fixed cell (112 atoms, 30 k-points, spin-polarised, cell with vacuum, 10 steps): 20 min on 32 vCPUs (Intel Xeon).", "r²SCAN single point, 18 runs (spin-polarised): from 53 s (56 atoms, 36 k-points) to 29 min (168 atoms, 10 k-points, cell with vacuum) on 16 vCPUs, summing to 2.9 h.", "r²SCAN single point, 3 runs (spin-polarised, cell with vacuum): from 11 min (112 atoms, 56 k-points) to 29 min (168 atoms, 32 k-points) on 32 vCPUs (Intel Xeon), summing to 54 min.", "r²SCAN single point with band energies, 5 runs (spin-polarised): from 22 s (56 atoms, 12 k-points, bands at 1 k-point) to 25 min (168 atoms, 10 k-points, bands at 17 k-points, cell with vacuum) on 16 vCPUs (Intel Xeon), summing to 68 min.", "r²SCAN single point with band energies (112 atoms, 56 k-points, bands at 20 k-points, spin-polarised, cell with vacuum): 15 min on 32 vCPUs (Intel Xeon).", "HSE06 single point with band energies (56 atoms, 12 k-points, bands at 3 k-points, spin-polarised): 3.0 min on 32 vCPUs (AMD EPYC).", "HSE06 single point (112 atoms, 6 k-points, spin-polarised, cell with vacuum): 25 min on 32 vCPUs (Intel Xeon).", "Together these used 174 vCPU-hours.", "These runs were for 5 cuts of its faces together."]}}